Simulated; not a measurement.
{"formula": "BiTaO4", "space_group": "Cm", "property": "elastic stiffness", "method": {"name": "r²SCAN, from the stresses under strains of about 1% with the atoms relaxed, at 0 K", "program": "dft", "known_error": "In our tests of r²SCAN on semiconductors and insulators without moments, the bulk modulus was typically 6% from the measured one (167 crystals), and the shear modulus 4%, mostly too high (57)."}, "notes": ["The constants are the independent ones, in Voigt's notation, with x along a and y in the plane of a and b.", "The first three moduli are a polycrystal's, as Hill's means of Reuss's and Voigt's bounds, and they give the sound speeds and the Debye temperature. The hydrostatic bulk modulus is a single crystal's, in the limit of zero pressure. The minimum conductivity is Cahill's estimate of what vibrations alone would carry in the same solid fully disordered, at high temperature, and isn't the crystal's.", "An elastically stable crystal can still have unstable vibrations.", "The values leave out spin–orbit coupling.", "The remaining notes are on the crystal's structure and ground state.", "With spin–orbit coupling a gap in r²SCAN is usually too narrow, so it needn't be nearer the real one than the gap without."], "caution": "The crystal's structure or ground state is in some doubt; see the notes after the results.", "values": {"bulk_modulus_GPa": 100, "shear_modulus_GPa": 39.9, "young_modulus_GPa": 106, "poisson_ratio": 0.32, "elastically_stable": true, "elastic_constants_GPa": {"C11": 123, "C12": 85.5, "C13": 62.2, "C22": 244, "C23": 42.2, "C33": 189, "C44": 31.1, "C55": 30.6, "C66": 41.0, "C15": -14.5, "C25": 14.3, "C35": -5.3, "C46": -4.7}, "density_g_per_cm3": 8.23, "hydrostatic_bulk_modulus_GPa": 96.2, "bulk_modulus_bounds_GPa": [96.2, 104], "shear_modulus_bounds_GPa": [35.0, 44.9], "universal_anisotropy_index": 1.5, "bulk_over_shear_modulus": 2.51, "young_moduli_along_x_y_z_GPa": [70.2, 163, 157], "linear_compressibilities_along_x_y_z_per_TPa": [5.97, 1.31, 3.12], "longitudinal_sound_speed_km_per_s": 4.32, "transverse_sound_speed_km_per_s": 2.2, "mean_sound_speed_km_per_s": 2.47, "debye_temperature_K": 296, "minimum_lattice_thermal_conductivity_W_per_m_K": 0.79}, "measured": ["Measured on BiTaO4 (phase not stated): density 9.149 g/cm³ (from XRD lattice parameters)."], "structure": {"cell": {"a": 11.804, "b": 3.92, "c": 3.974, "beta": 94.68}, "sites": [["Bi", "2a", 0, 0, 0], ["Ta", "2a", 0.2856, 0, 0.6418], ["O", "2a", 0.1245, 0, 0.6462], ["O", "2a", 0.2853, 0, 0.1779], ["O", "2a", 0.4601, 0, 0.7612], ["O", "2a", 0.8194, 0, 0.6981]], "relaxed_in": "r²SCAN", "starting_structure": "a calculated one from the Alexandria database"}, "ground_state": {"method": "r²SCAN", "program": "dft", "energy_above_hull_meV_per_atom": 87, "magnetic_order": "none"}, "notes_on_the_results": {"notes": ["The remaining notes are on the crystal's structure and ground state.", "The crystal lies 87 meV per atom above another structure of this formula, a measured one (COD 1532721) in space group Pnna.", "Without spin–orbit coupling, a wide gap in r²SCAN of an oxide of Bi is typically within about 10% of the measured edge of absorption."]}, "run_times": {"this_property": ["r²SCAN relaxation in a fixed cell for the elastic constants, 5 runs (6 atoms, 192 k-points): from 8 s (1 step) to 27 s (6 steps) on 4 vCPUs (AMD EPYC), summing to 1.8 min.", "r²SCAN relaxation in a fixed cell for the elastic constants, 4 runs (6 atoms, 192 k-points): from 11 s (5 steps) to 16 s (6 steps) on 16 vCPUs (AMD EPYC), summing to 55 s.", "Together these used 22 vCPU-minutes."]}}